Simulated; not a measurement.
{"formula": "EuSbO2Cl", "space_group": "Cmcm", "property": "magnetic ground state among collinear orders", "method": {"name": "r²SCAN", "program": "dft", "known_error": "On compounds whose moments are Eu's in our tests, it told rightly whether a magnet has a net moment or is an antiferromagnet in 40 of 65, gave a net moment to 25 of the 51 antiferromagnets, and gave moments to all 6 that have no magnetic order. Its competing phases and elements may have used any of our builds. Put on one zero, their energies agreed within 0.13 meV per atom in nine of ten, but about one magnetic run in fifty ended in another state."}, "notes": ["The moments are spins alone, and a site's is that within a sphere whose radius is about 0.4 of its atom's shortest bond.", "The values with spin–orbit coupling rest on a further run, with no atom moved and the spins started along c. All the others leave it out.", "r²SCAN can make the volume of a compound of divalent Eu 5% too small.", "r²SCAN puts europium's filled 4f states too high, so the real gap may be much wider than r²SCAN's.", "With spin–orbit coupling a gap in r²SCAN is usually too narrow, so it needn't be nearer the real one than the gap without."], "caution": "Some of these results are doubtful; see the notes after them.", "values": {"magnetic_order": "ferromagnetic", "kind_of_order_is_decided_in_this_method": false, "net_moment_μB_per_formula_unit": 7.0, "magnetisation_T": 0.89, "site_moments_μB": {"Eu": 6.76}, "with_spin_orbit": {"sizes_of_spin_moments_μB": {"Eu": 6.73}, "net_spin_moment_μB_per_formula_unit": 6.98}, "without_it_on_the_same_k_points": {"sizes_of_spin_moments_μB": {"Eu": 6.76}, "net_spin_moment_μB_per_formula_unit": 7.0}, "list_of_orders": [{"order": "parallel spins", "energy_meV_per_magnetic_atom": 0}, {"order": "spins opposed in none of the Eu–Eu pairs at 4.00 Å, all at 4.97 Å and all at 6.61 Å", "energy_meV_per_magnetic_atom": 0.7}, {"order": "spins opposed in all of the Eu–Eu pairs at 4.00 Å, all at 4.97 Å and none at 6.61 Å", "energy_meV_per_magnetic_atom": 0.7}, {"order": "spins opposed in none of the Eu–Eu pairs at 4.00 Å, half at 4.97 Å and half at 6.61 Å", "energy_meV_per_magnetic_atom": 0.9}]}, "structure": {"cell": {"a": 5.646, "b": 11.964, "c": 5.442}, "sites": [["Eu", "4c", 0, 0.1225, 0.25], ["Sb", "4c", 0, 0.4223, 0.25], ["O", "8e", 0.2739, 0, 0], ["Cl", "4c", 0, 0.7565, 0.25]], "relaxed_in": "r²SCAN", "starting_structure": "a calculated one, made by putting other elements into a structure from the Materials Project or the Crystallography Open Database and relaxing it with the learned potential PET-OMat"}, "ground_state": {"method": "r²SCAN", "program": "dft", "energy_above_hull_meV_per_atom": 8}, "notes_on_the_results": {"notes": ["By their coarse meshes of k-points, the list's energies can be several meV off.", "Going by its formulas, the lowest mixture of competing phases holds more trivalent Eu than the crystal does. r²SCAN binds that ion too weakly, and so puts the crystal too low against that mixture.", "The magnetic order is undecided, since the lowest states are too close to rank with confidence. One of them has opposed spins and no net moment, and the values are for another.", "This is the lowest state found from nine collinear starts. The list's distances and energies, per Eu, are from rougher runs with fewer k-points, on the structure relaxed from parallel spins. With the full k-points, and relaxed only where that promised a gain, the best other state (spins opposed in all of the pairs at 4.00 Å, all at 4.97 Å and none at 6.61 Å) lies 0.7 meV per Eu higher. The list leaves out further states, from +1.1 up."]}}